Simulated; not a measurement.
{"formula": "ZnS", "space_group": "F-43m", "property": "band gap under pressure", "method": {"name": "r²SCAN, from cells of slightly less and more volume with the shape and atoms relaxed, at 0 K", "program": "dft", "known_error": "In our tests of r²SCAN on nine mostly stiff crystals without moments, the gap's dE/d ln V was on average 1.0 eV from the measured one and its dE/dP 7 meV per GPa, though a soft crystal's error per GPa can be many times that."}, "notes": ["The remaining notes are on the crystal's structure and ground state.", "The gap in r²SCAN is typically 20 to 30% too narrow, by our tests."], "structure": {"cell": {"a": 5.39}, "sites": [["Zn", "4a", 0, 0, 0], ["S", "4c", 0.25, 0.25, 0.25]], "relaxed_in": "r²SCAN", "starting_structure": "a measured one from the Crystallography Open Database"}, "values": {"gap_slope_with_pressure_meV_per_GPa": 58.7, "gap_slope_with_log_volume_eV": -4.61, "least_direct_gap_slope_with_log_volume_eV": -4.61, "hydrostatic_bulk_modulus_GPa": 78.6}, "measured": ["The measured bulk modulus is 76.9 GPa (quoted by Cardona et al., arXiv:0911.5022, 2009).", "Crystals usually soften as they warm, so a modulus that is measured at room temperature tends to lie below the true one at 0 K.", "Measured: bulk modulus 76.6 GPa (β).", "Measured: bulk modulus 76.37 GPa (zincblende).", "Measured: bulk modulus 76.9 GPa (zincblende, experimental value quoted from literature).", "Measured: pressure slope of the gap 63.5 meV/GPa (zinc-blende, 298 K, direct gap, linear coefficient of quadratic fit, optical absorption).", "Measured: pressure slope of the gap 57 meV/GPa (β)."], "ground_state": {"method": "r²SCAN", "program": "dft", "energy_above_hull_meV_per_atom": 0, "band_gap_eV": 2.7, "magnetic_order": "none"}, "notes_on_the_results": {"notes": ["With 2% less and more volume (steps of 0.02 in ln V), and the shape and atoms relaxed, the pressure changes by +1.64 and −1.50 GPa, which is a bulk modulus of 78.6 GPa.", "The r²SCAN gap changes by +93 meV when squeezed and by −92 meV when stretched, so dE/d ln V is −4.61 eV and dE/dP is 58.7 meV per GPa.", "The gap stays direct, so the least direct gap has nearly the same slope."]}, "run_times": {"this_property": ["r²SCAN relaxation in a fixed cell, 3 runs (2 atoms, 1,024 k-points, 1 step): 2 to 7 s each on 4 vCPUs, summing to 11 s.", "r²SCAN single point with band energies, 3 runs (2 atoms, 6×6×6 k-mesh): from 1 s (bands at 29 k-points) to 1 s (bands at 32 k-points) on 4 vCPUs (AMD EPYC), summing to 3 s.", "Together these used 56 vCPU-seconds."]}}